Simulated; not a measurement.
{"formula": "MgFeTi4O10", "space_group": "Amm2", "property": "lattice thermal conductivity", "of": {"temperature_K": 600}, "method": {"name": "the phonons' Boltzmann equation with three-phonon, four-phonon and isotope scattering but none by spins, and wave-like tunnelling between branches, on forces from r²SCAN+U", "program": "The DFT code, phono3py 4.13 and FourPhonon 1.3, with our own scripts for the force constants", "known_error": "In our test of r²SCAN near 300 K on 7 crystals with such strongly damped phonons, it was typically a factor of 1.4 from the measured value, and mostly too low. None of those was a metal or a magnet, or held hydrogen."}, "notes": ["The crystal is taken as perfectly ordered, and any mixing of its elements on one kind of site, as in a solid solution, would usually lower the conductivity, and greatly if their masses differ widely.", "The conductivity is a mean over directions, for the perfect lattice as it is at 0 K, whether or not that survives to this temperature.", "The force constants were fitted to the forces in 46 randomly displaced supercells, with Born charges found by perturbation theory with PBEsol+U, on the crystal as relaxed in that, with a U of 3.5 eV on Fe.", "The strongest bonds set the cubic forces' share, which says little of a loosely held atom.", "The carriers' medians are weighted by the heat that each mode carries, and that of the free path needn't be the product of the other two. These medians follow whichever modes still carry the heat, so more scattering can raise them.", "Branches are counted from the lowest at each wavevector.", "The phonons' mesh has 550 wavevectors, and a listed mode's share of the heat is that of all its equivalent wavevectors together. The modes nearest Γ also stand for the longer waves that the mesh misses, so their shares, and those of the lowest frequencies, depend on the mesh.", "Tunnelling between branches is in the conductivity, and is left out of the shares of the heat and of the medians.", "An element's sites are numbered in the order in which the structure lists them.", "The heat capacity and the diffusivity too are the vibrations' alone.", "Wavevectors q are in the reciprocal axes of the conventional cell.", "The remaining notes are on the crystal's structure and ground state.", "In our tests on oxides, the gap in r²SCAN with a U missed measured ones by 0.5 eV on average, and was about as often too wide as too narrow.", "r²SCAN+U can choose the wrong magnetic order, or give one to a crystal that really has none."], "caution": "Some of these results are doubtful; see the notes after them.", "structure": {"cell": {"a": 10.076, "b": 3.738, "c": 9.78}, "sites": [["Mg", "2a", 0, 0, 0], ["Fe", "2b", 0.5, 0, 0.3873], ["Ti", "4c", 0.1814, 0, 0.3276], ["Ti", "4c", 0.3149, 0, 0.0607], ["O", "2a", 0, 0, 0.4122], ["O", "2b", 0.5, 0, 0.9891], ["O", "4c", 0.1363, 0, 0.1487], ["O", "4c", 0.1868, 0, 0.8817], ["O", "4c", 0.3074, 0, 0.5085], ["O", "4c", 0.3605, 0, 0.241]], "relaxed_in": "r²SCAN+U (U = 2.5 eV on Fe and 1.4 eV on Ti)", "starting_structure": "a calculated one from the Materials Project"}, "values": {"conductivity_W_per_m_K": 4.1, "conductivity_by_axis_W_per_m_K": {"a": 3.6, "b": 4.5, "c": 4.2}, "isotopically_pure_conductivity_W_per_m_K": 4.1, "conductivity_in_100_nm_grains_W_per_m_K": 3.3, "conductivity_by_axis_within_one_100_nm_grain_W_per_m_K": {"a": 2.9, "b": 3.7, "c": 3.1}, "frequency_below_which_heat_is_carried_in_100_nm_grains_cm-1": {"50%": 88, "90%": 377}, "percent_of_heat_by_the_lowest_three_branches_in_100_nm_grains": 65, "lattice_thermal_diffusivity_mm2_per_s": 1.2, "isochoric_heat_capacity_MJ_per_m3_K": 3.31, "heat_carriers": {"median_free_path_nm": 23, "median_speed_km_per_s": 3.9, "median_lifetime_ps": 4.5, "percent_of_heat_capacity_that_carries_half_the_heat": 0.4}, "frequency_below_which_heat_is_carried_cm-1": {"50%": 73, "90%": 310}, "percent_of_heat_by_frequency_cm-1": {"0 to 50": 29, "50 to 100": 38, "100 to 150": 14, "150 to 200": 3, "200 to 250": 3, "250 to 300": 2, "300 to 350": 2, "350 to 400": 2, "400 to 450": 1, "450 to 500": 1, "over 500": 4}, "percent_of_heat_by_branch": {"1": 34, "2": 21, "3": 20, "4": 3, "5": 3, "6": 1, "7 to 48": 18}, "modes_that_carry_the_most_heat": [{"branch": 1, "at": "q = (0, 0, 1/5)", "equivalent_wavevectors": 2, "frequency_cm-1": 25, "speed_km_per_s": 3.6, "lifetime_ps": 87, "percent_of_heat": 5.3}, {"branch": 1, "at": "q = (0, 1/11, 0)", "equivalent_wavevectors": 2, "frequency_cm-1": 28, "speed_km_per_s": 3.7, "lifetime_ps": 48, "percent_of_heat": 3.9}, {"branch": 1, "at": "q = (1/5, 0, 1/5)", "equivalent_wavevectors": 4, "frequency_cm-1": 38, "speed_km_per_s": 4.0, "lifetime_ps": 27, "percent_of_heat": 3.5}, {"branch": 3, "at": "q = (0, 0, 1/5)", "equivalent_wavevectors": 2, "frequency_cm-1": 57, "speed_km_per_s": 8.3, "lifetime_ps": 10, "percent_of_heat": 3.3}, {"branch": 1, "at": "q = (1/5, 0, 0)", "equivalent_wavevectors": 2, "frequency_cm-1": 28, "speed_km_per_s": 4.2, "lifetime_ps": 41, "percent_of_heat": 3.2}, {"branch": 2, "at": "q = (1/5, 0, 1/5)", "equivalent_wavevectors": 4, "frequency_cm-1": 46, "speed_km_per_s": 4.6, "lifetime_ps": 18, "percent_of_heat": 3.0}, {"branch": 2, "at": "q = (0, 1/11, 0)", "equivalent_wavevectors": 2, "frequency_cm-1": 34, "speed_km_per_s": 4.2, "lifetime_ps": 27, "percent_of_heat": 2.7}, {"branch": 3, "at": "q = (0, 1/11, 1/5)", "equivalent_wavevectors": 4, "frequency_cm-1": 88, "speed_km_per_s": 7.6, "lifetime_ps": 4.5, "percent_of_heat": 2.3}], "heat_capacity_weighted_anharmonic_linewidth_percent_of_frequency": 6.9, "cubic_forces_at_classical_thermal_displacements_percent_of_harmonic": 20, "four_phonon_percent_of_heat_carrying_phonons_scattering": 13, "tunnelling_percent_of_conductivity": 26}, "ground_state": {"method": "r²SCAN+U", "program": "dft", "energy_above_hull_meV_per_atom": 1, "magnetic_order": "antiferromagnetic"}, "notes_on_the_results": {"notes": ["The forces are those of the antiferromagnetic state that was calculated, at 0 K. Its spins or orbitals then have less symmetry than the crystal, so the fit averages the force constants over their domains, and misses the harmonic forces by 0.2%. Heat that the spins carry is left out, and so is their scattering of phonons. That scattering would lower the lattice's part, above all where the spins are disordered. In our test at 300 K, MnF₂, MnO and MnTe, and NiO and Fe₂O₃ with a U, came out at 0.7 to 1.4 times their measured conductivities, but Cr₂O₃ at 3.4 times.", "The conductivity would be 11% higher without four-phonon scattering, and unchanged in the relaxation-time approximation.", "Our own correction for the longest sound waves, which phono3py's mesh samples poorly, gives 13% of the conductivity.", "The grains' walls are taken to scatter every phonon. The conductivity in grains includes 1.1 W/(m K) of tunnelling, which was calculated again with the walls' scattering added to the modes' widths. The values by axis within one grain include tunnelling.", "Tunnelling isn't calculated again for the mean values without four-phonon scattering and with one isotope of each element, but is held at 1.1 W/(m K).", "By the fitted force constants, the lowest optical mode at Γ is 112 cm⁻¹, moving the atoms mostly along b, with 65% of its kinetic energy on Ti (38% on Ti2 and 27% on Ti1) and 35% on O (14% on O6); and the lowest mode of the waves that double the cell, at q = (1/2, 0, 0), is 65 cm⁻¹, moving the atoms mostly along c, with 50% of its kinetic energy on Ti (31% on Ti1 and 19% on Ti2) and 37% on O (10% on O3). A mode can be low because its atoms are heavy, so these shares needn't show which atom is held most loosely.", "At 600 K its phonons are strongly damped. Heat then also shifts their frequencies, which is left out, and can change the value by a third or more.", "A separate calculation of its harmonic spectrum, by frozen waves, found no imaginary mode at its own wavevectors."]}, "run_times": {"this_property": ["Drawing of randomly displaced supercells: 2 s on 4 vCPUs (Intel Xeon).", "r²SCAN+U single point, 35 runs (spin-polarised): from 95 s (160 atoms, 4 k-points) to 5.4 min (160 atoms, 2×2×2 k-mesh) on 16 vCPUs, summing to 1.7 h.", "r²SCAN+U single point, 7 runs (spin-polarised): from 2.3 min (96 atoms, 8 k-points) to 12 min (96 atoms, 2×2×2 k-mesh) on 4 vCPUs, summing to 31 min.", "r²SCAN+U single point, 8 runs (spin-polarised): from 6 s (96 atoms, 12 k-points) to 7 s (96 atoms, 18 k-points) on one H100 GPU, summing to 50 s.", "PBEsol+U single point, 3 runs (32 atoms, spin-polarised): from 65 s (36 k-points) to 95 s (108 k-points) on 4 vCPUs (Intel Xeon), summing to 3.8 min.", "PBEsol+U search for the lowest filling of the orbitals (32 atoms, 6 k-points, spin-polarised, light settings): 48 s on 4 vCPUs (Intel Xeon 6975P-C).", "PBEsol+U relaxation (32 atoms, 36 k-points, spin-polarised, 6 steps): 45 s on 16 vCPUs (Intel Xeon).", "PBEsol+U single point with band energies, 2 runs (32 atoms, 108 k-points, spin-polarised): 4 s (bands at 37 k-points) and 5 s (bands at 73 k-points) on one H100 GPU.", "PBEsol+U DFPT permittivity and Born charges with their ground state (32 atoms, 81 k-points, 160-point k-mesh for the field's response in a reduced basis, spin-polarised): 8.7 min on one H100 GPU.", "phono3py and FourPhonon, phonon Boltzmann transport with three-phonon scattering and randomly sampled four-phonon processes, after a fit of force constants to given forces (16 atoms, 550 three-phonon q-points): 6.5 min on 16 vCPUs (Intel Xeon).", "Together these used 31 vCPU-hours and 9.6 min of an H100."]}}